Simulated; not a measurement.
{"title": "SiH₂Cl* → SiHCl* + H*, at the two atoms of one dimer (Si–SiH₂Cl and Si–Cl) on Si(001)-2×1, with one P atom just under the site", "sort": "decomposition of an adsorbed fragment", "process": "epitaxy on Si from the vapour, or its doping, pretreatment or contamination", "equation": "SiH₂Cl* → SiHCl* + H*", "surface": "Si(001)-2×1, with one P atom just under the site: rows of dimers, eight to a cell. It is clean but for the reacting site. The site is the two atoms of one dimer (Si and Si), of which the first bears SiH₂Cl and the second Cl. In the equation, * marks a group on the surface.", "series": [{"series": "decomposition of an adsorbed fragment, as a guest atom changes (reaction: SiH₂Cl* → SiHCl* + H*; crystal: Si; face: (001)-2×1; cover of the other sites: none; other atom's group: Cl; at the two atoms of one dimer (Si–SiH₂Cl and Si–Cl))", "what_changes": "a guest atom", "here": "with one P atom just under the site"}, {"series": "decomposition of an adsorbed fragment, as the reaction changes (crystal: Si; face: (001)-2×1; cover of the other sites: none; other atom's group: Cl; a guest atom: with one P atom just under the site; at the two atoms of one dimer (Si–SiH₂Cl and Si–Cl))", "what_changes": "the reaction", "here": "SiH₂Cl* → SiHCl* + H*"}], "method": {"slab": "The slab has 7 atomic layers, and was built at the bulk's r²SCAN+rVV10 lattice constants. Its lowest two layers are held, as is the underside's ending of H. The top's reconstruction and cover were chosen, and weren't tested against others. For this record DFT relaxed all but the 64 held atoms of the slab's 149 (Si₁₁₂PH₃₄Cl₂), in a periodic cell of 15.37 by 15.37 Å at 90° (2.36 nm²) that is 25 Å high.", "dft": "Plane-wave PAW DFT in our DFT code, with a cutoff of 510 eV (around which the plane waves fade out), the single k-point (0.25, 0.25), Gaussian smearing of 0.02 eV and a dipole correction. Structures were converged on r²SCAN+rVV10's own forces, to 0.03 eV/Å unless a doubt says otherwise, by our optimiser, in which a learned potential only chooses the next point. Each energy is then a single point with a search for lower electronic states, magnetic ones included. The values in HSE06-D3(BJ), rev-vdW-DF2 and RPBE are such single points on r²SCAN+rVV10's structures, and not those methods' own minima or saddles. RPBE has no dispersion term, so can put a state that dispersion binds, as it does a large adsorbed molecule, far too high.", "search": "Paths were searched with the potential PET-MAD (PET-MAD-S 1.6, learned from r²SCAN without spin), with D3(BJ) added. From 13 choices of reacting atoms it relaxed 112 poses with the bonds half made, tried to climb from 19 of them to saddles, and drove the bonds from 10 other starts, and found 9 paths, repeats included. The choices were of these sorts: the group's H moves to a surface Si atom that is two bonds from its site, and its Si atom bonds to a surface Si atom that is bonded to its site; the group's H moves to a surface Si atom that is two bonds from its site, and its Si atom bonds to a surface Si atom that is two bonds from its site; the group's H moves to a surface Si atom that is two bonds from its site, and its Si atom bonds to a surface Si atom that is three or more bonds from its site; the group's H moves to a surface Si atom that is three or more bonds from its site, and its Si atom bonds to a surface Si atom that is bonded to its site; the group's H moves to a surface Si atom that is three or more bonds from its site, and its Si atom bonds to a surface Si atom that is two bonds from its site; the group's H moves to a surface Si atom that is three or more bonds from its site, and its Si atom bonds to a surface Si atom that is three or more bonds from its site. 4 of the lowest paths were then tried in DFT. The record gives one that runs downhill from the gas if there is one, and otherwise the lowest, preferring those without side reactions. Each saddle has a negative curvature in DFT, and was followed down on both sides. A lower path, or another reaction altogether, may exist.", "zero_point_terms": "They are harmonic, from the vibrations of 13 atoms at and around the reacting bonds, with all the others held. Each is for r²SCAN+rVV10's own states, and needn't suit a method whose value is between others.", "warnings": "The optimiser's points go through the program's interface for dynamics, which can warn of a trajectory's energy whenever the search jumps to an unrelated structure. A real change of electronic state at a given structure shows against its single point, and is then listed as a doubt."}, "known_errors": ["This sort of step missed our check against measurements. Against a barrier that we estimated from the measured lifetime of SiH₃ on Si(001) and an assumed prefactor, with zero-point terms added and the lowest of our mechanisms, r²SCAN+rVV10 was 0.34 eV too low (36% of its size). On the same structures the error was 0.34 eV (37%) in HSE06-D3(BJ), 0.53 eV (56%) in rev-vdW-DF2, 0.40 eV (43%) in RPBE.", "In 94 random steps of this kind, a second search with two to four times the tries found a path more than 0.1 eV lower, or one with no barrier, in 6, where barriers averaged 1.0 eV. Six slower ones hadn't ended, and neither search can find a mechanism that wasn't among its routes.", "On our structures, mostly of non-metals, VASP's single points repeated 133 of r²SCAN+rVV10's barriers to 0.008 eV on average (1% of their mean size), and 159 reaction energies to 0.012 eV (1%). A finer k-mesh moved such values by under 0.01 eV on average (under 1%), and by 0.17 eV at most.", "Energies are electronic ones, extrapolated to no smearing, with no zero-point, thermal or entropy terms and no spin–orbit coupling. They hold for this slab and coverage, and the slab's size wasn't varied for this case."], "doubts": ["Some of these results are doubtful; see the notes after them."], "reacting_bonds": {"site_and_mechanism": "the group's H moves to a surface Si atom that is three or more bonds from its site, and its Si atom bonds to a surface Si atom that is two bonds from its site", "bonds_to_form": ["H149–Si10", "Si146–Si15"], "bonds_to_break": ["Si146–H149"]}, "outcome": "Two saddles were found on the path.", "values": [{"quantity": "barrier", "definition": "The energy of saddle 1 less that of the surface before the step. It's the path's largest rise from a minimum to a later saddle. The path itself starts 0.16 eV above the latter, and no barrier between those two was calculated.", "eV": {"r²SCAN+rVV10": 0.89, "HSE06-D3(BJ)": 1.03, "rev-vdW-DF2": 1.01, "RPBE": 1.02}, "agreement": "The slab's 3 methods with dispersion span 0.14 eV, or 16% of r²SCAN+rVV10's value.", "zero_point_term_to_add_eV": {"r²SCAN+rVV10": -0.1}}, {"quantity": "reverse barrier", "definition": "The energy of saddle 1 less that of the path's end. It's the largest such rise on the way back from the path's end.", "eV": {"r²SCAN+rVV10": 1.33, "HSE06-D3(BJ)": 1.3, "rev-vdW-DF2": 1.12, "RPBE": 1.06}, "agreement": "The slab's 3 methods with dispersion span 0.21 eV, or 16% of r²SCAN+rVV10's value.", "zero_point_term_to_add_eV": {"r²SCAN+rVV10": -0.11}}, {"quantity": "reaction energy", "definition": "The energy of the path's end less that of the surface before the step. It's negative where the step releases energy. The product is the minimum in which this path ends, and may not be the lowest.", "eV": {"r²SCAN+rVV10": -0.44, "HSE06-D3(BJ)": -0.27, "rev-vdW-DF2": -0.11, "RPBE": -0.04}, "agreement": "The slab's 3 methods with dispersion agree on the sign, and span 0.33 eV, or 75% of r²SCAN+rVV10's value. RPBE, without dispersion, has the same sign as r²SCAN+rVV10.", "zero_point_term_to_add_eV": {"r²SCAN+rVV10": 0.01}}, {"quantity": "reaction energy to the lowest product found", "definition": "The same equation's energy, to the lowest product of a separate search over sites and conformers, which was built by rule and relaxed by DFT. No path to that product was calculated. This case's series take this value. Its route or site, before it relaxed: the group's Si atom bridges to a Si atom of the next dimer along the row, and what it loses takes that dimer's other atom. In it Si7 is bonded to P23, Si146, Si8 and Si19; Si8 is bonded to H148, Si24, Si20 and Si7; Si146 is bonded to H149, Cl147, Si7 and Si11; H148 is bonded to Si8. Its total moment in r²SCAN+rVV10 is 1.0 μB, unlike that of the path's end.", "eV": {"r²SCAN+rVV10": -1.06, "HSE06-D3(BJ)": -0.92, "rev-vdW-DF2": -0.97, "RPBE": -0.97}, "agreement": "The slab's 3 methods with dispersion agree on the sign, and span 0.14 eV, or 13% of r²SCAN+rVV10's value. RPBE, without dispersion, has the same sign as r²SCAN+rVV10."}], "rate_constants": {"about": "log₁₀ of rates in s⁻¹ over one saddle at one site, by harmonic transition-state theory. Each takes its method's energies, and r²SCAN+rVV10's quantum vibrations of the atoms that the zero-point terms cover, with those under 50 cm⁻¹ raised to that. The spread is that of the methods with dispersion. It isn't the whole error, since tunnelling, other paths, anharmonic motion and the other atoms' entropy are left out. None is given where a barrier is too low for the theory, or from a molecule that the method binds by under 3kT. They haven't been checked against measurements, and aren't rates of growth or etching.", "tables": [{"of": "From the surface before the step over saddle 1.", "rates": [{"celsius": 400, "log10_per_second": {"r²SCAN+rVV10": 6.8, "HSE06-D3(BJ)": 5.7, "rev-vdW-DF2": 5.9, "RPBE": 5.9}, "spread_in_decades": 1.1}, {"celsius": 600, "log10_per_second": {"r²SCAN+rVV10": 8.2, "HSE06-D3(BJ)": 7.4, "rev-vdW-DF2": 7.6, "RPBE": 7.5}, "spread_in_decades": 0.8}, {"celsius": 800, "log10_per_second": {"r²SCAN+rVV10": 9.1, "HSE06-D3(BJ)": 8.5, "rev-vdW-DF2": 8.6, "RPBE": 8.5}, "spread_in_decades": 0.6}, {"celsius": 1000, "log10_per_second": {"r²SCAN+rVV10": 9.8, "HSE06-D3(BJ)": 9.2, "rev-vdW-DF2": 9.3, "RPBE": 9.3}, "spread_in_decades": 0.6}]}, {"of": "Backwards from the path's end over saddle 1.", "rates": [{"celsius": 400, "log10_per_second": {"r²SCAN+rVV10": 4.3, "HSE06-D3(BJ)": 4.5, "rev-vdW-DF2": 5.9, "RPBE": 6.3}, "spread_in_decades": 1.6}, {"celsius": 600, "log10_per_second": {"r²SCAN+rVV10": 6.5, "HSE06-D3(BJ)": 6.6, "rev-vdW-DF2": 7.7, "RPBE": 8.0}, "spread_in_decades": 1.2}, {"celsius": 800, "log10_per_second": {"r²SCAN+rVV10": 7.9, "HSE06-D3(BJ)": 8.0, "rev-vdW-DF2": 8.8, "RPBE": 9.1}, "spread_in_decades": 0.9}, {"celsius": 1000, "log10_per_second": {"r²SCAN+rVV10": 8.8, "HSE06-D3(BJ)": 8.9, "rev-vdW-DF2": 9.6, "RPBE": 9.9}, "spread_in_decades": 0.8}]}]}, "notes": ["The search met a form of the surface 0.07 eV below the one that it began from, and energies count from the lower. A state that doesn't share that form may be too high by about as much.", "Where two minima follow each other on the path, the saddle between them wasn't located. They can differ in conformation or in bonding.", "HSE06-D3(BJ)'s values are less sure, since the program warned of the surface before the step, saddle 1, saddle 2 and the path's end (dispersion reference change).", "rev-vdW-DF2's values are less sure, since the program warned of the path's end (changed order).", "RPBE's values are less sure, since the program warned of the path's end (changed order)."], "states": {"about": "All of these are r²SCAN+rVV10's, unless a key names another method. An atom's number is its place in the cell, and a bonded neighbour is any atom within about 1.3 times the sum of the covalent radii, which at a saddle can be a mere contact. Energies count from the surface before the step, with any arriving gas far away. An imaginary wavenumber is from DFT's curvature along a direction that the optimiser's model gave, so its size is a lower limit. Stiff vibrations are the harmonic ones above 1300 cm⁻¹, of the atoms around the reacting bonds alone. Bader's charges are left out where their basins were doubtful, and on a slab with covalent bonds between like atoms, where their signs can mislead. Löwdin's are on another scale, and are too positive by the electrons that their orbitals miss, as their mean shows. Atoms' moments are Hirshfeld's. A slab's gap and edges are those of the whole thin slab at its k-points, surface states and underside included, so they aren't the material's own. Those points omit Γ, so they can overstate even the slab's gap, and serve only to compare states. The dipole is the whole cell's, and is positive where its positive end is on top.", "in_order": [{"state": "the surface before the step", "is": "a minimum", "energy_eV": 0.0, "lengths_Å": {"H149–Si10": 5.65, "Si146–Si15": 4.77, "Si146–H149": 1.48}, "stiff_vibrations_per_cm": [2204, 2243], "bonded_neighbours_Å": {"Si10": "Si9 2.34, Si26 2.38, Si22 2.39", "Si15": "Si16 2.31, Si31 2.39, Si27 2.40", "Si146": "H149 1.48, H148 1.48, Cl147 2.07, Si11 2.35", "H149": "Si146 1.48"}, "loewdin_charges_e": {"Si10": -0.12, "Si15": -0.12, "Si146": 0.63, "H149": -0.05, "mean of all atoms": 0.04}, "moments_muB": {"cell": 1.0, "Si8": 0.55}, "gap_eV": {"r²SCAN+rVV10": 0.38, "HSE06-D3(BJ)": 0.69}, "band_edges_from_the_vacuum_eV": {"r²SCAN+rVV10": {"highest_filled": -5.2, "lowest_empty": -4.81}, "HSE06-D3(BJ)": {"highest_filled": -5.31, "lowest_empty": -4.63}}, "dipole_e_Å": -0.47}, {"state": "the path's start", "is": "a minimum", "energy_eV": 0.16, "lengths_Å": {"H149–Si10": 3.35, "Si146–Si15": 4.81, "Si146–H149": 1.48}}, {"state": "intermediate 1", "is": "a minimum", "energy_eV": 0.07, "lengths_Å": {"H149–Si10": 3.37, "Si146–Si15": 4.63, "Si146–H149": 1.48}}, {"state": "saddle 1", "is": "a saddle", "energy_eV": 0.89, "lengths_Å": {"H149–Si10": 1.65, "Si146–Si15": 4.41, "Si146–H149": 1.93}, "angles_deg": {"Si146–H149–Si10": 154, "H149–Si146–Si15": 110}, "imaginary_wavenumber_per_cm": 777, "stiff_vibrations_per_cm": [2184], "bonded_neighbours_Å": {"Si10": "H149 1.65, Si26 2.35, Si22 2.35, Si9 2.44", "Si15": "Si16 2.32, Si31 2.39, Si27 2.40", "Si146": "H148 1.49, Cl147 2.05, Si11 2.37", "H149": "Si10 1.65"}, "loewdin_charges_e": {"Si10": 0.15, "Si15": -0.14, "Si146": 0.54, "H149": -0.07, "mean of all atoms": 0.04}, "moments_muB": {"cell": -1.0, "Si9": -0.63, "Si8": 0.53, "Si146": -0.33, "Si10": -0.24}, "gap_eV": {"r²SCAN+rVV10": 0.46, "HSE06-D3(BJ)": 0.74}, "dipole_e_Å": -0.42}, {"state": "intermediate 2", "is": "a minimum", "energy_eV": 0.53, "lengths_Å": {"H149–Si10": 1.49, "Si146–Si15": 4.77, "Si146–H149": 3.63}}, {"state": "intermediate 3", "is": "a minimum", "energy_eV": 0.53, "lengths_Å": {"H149–Si10": 1.48, "Si146–Si15": 4.07, "Si146–H149": 4.38}}, {"state": "saddle 2", "is": "a saddle", "energy_eV": 0.56, "lengths_Å": {"H149–Si10": 1.48, "Si146–Si15": 3.45, "Si146–H149": 4.45}, "angles_deg": {"Si146–H149–Si10": 117, "H149–Si146–Si15": 102}, "imaginary_wavenumber_per_cm": 69, "stiff_vibrations_per_cm": [2183, 2206], "bonded_neighbours_Å": {"Si10": "H149 1.48, Si26 2.36, Si22 2.36, Si9 2.38", "Si15": "Si16 2.33, Si27 2.39, Si31 2.42", "Si146": "H148 1.49, Cl147 2.07, Si11 2.32", "H149": "Si10 1.48"}, "loewdin_charges_e": {"Si10": 0.19, "Si15": -0.12, "Si146": 0.48, "H149": -0.03, "mean of all atoms": 0.04}, "moments_muB": {"cell": -1.0, "Si9": -0.57, "Si8": -0.55, "Si146": 0.51}, "gap_eV": {"r²SCAN+rVV10": 0.49, "HSE06-D3(BJ)": 0.78}, "dipole_e_Å": -0.38}, {"state": "the path's end", "is": "a minimum", "energy_eV": -0.44, "lengths_Å": {"H149–Si10": 1.49, "Si146–Si15": 2.42, "Si146–H149": 4.63}, "stiff_vibrations_per_cm": [2179, 2194], "bonded_neighbours_Å": {"Si10": "H149 1.49, Si22 2.36, Si26 2.36, Si9 2.38", "Si15": "Si27 2.35, Si16 2.39, Si146 2.42, Si31 2.44", "Si146": "H148 1.49, Cl147 2.07, Si15 2.42, Si11 2.44", "H149": "Si10 1.49"}, "loewdin_charges_e": {"Si10": 0.19, "Si15": 0.0, "Si146": 0.56, "H149": -0.03, "mean of all atoms": 0.04}, "moments_muB": {"cell": 3.0, "Si16": 0.57, "Si9": 0.57, "Si8": 0.56, "Si3": 0.17}, "gap_eV": {"r²SCAN+rVV10": 0.52, "HSE06-D3(BJ)": 0.81}, "dipole_e_Å": -0.32}]}, "structures": {"about": "Positions in Å of the reacting groups and the atoms that hold them, with the vacuum along +z. The slab is periodic in its plane, so two bonded atoms may be printed a cell apart. The minima and saddles are r²SCAN+rVV10's.", "the path's start": "Si9 1.00 7.69 14.54; Si10 3.22 7.70 15.27; Si11 8.36 7.59 14.91; Si15 8.46 11.50 14.90; Si16 10.76 11.54 14.83; Si22 3.78 5.87 13.83; Si26 3.73 9.50 13.80; Si27 7.78 9.57 13.74; Si31 7.78 13.45 13.78; Si146 7.21 7.33 16.95; Cl147 8.34 6.45 18.42; H148 6.80 8.67 17.43; H149 6.01 6.50 16.69", "saddle 1": "Si9 0.79 7.69 14.97; Si10 3.23 7.69 14.97; Si11 8.14 7.64 14.87; Si15 8.25 11.49 15.22; Si16 10.47 11.56 14.54; Si22 3.80 5.78 13.73; Si26 3.76 9.60 13.70; Si27 7.77 9.67 13.72; Si31 7.78 13.36 13.81; Si146 6.39 7.69 16.46; Cl147 6.31 6.23 17.90; H148 6.37 9.02 17.13; H149 4.51 7.69 16.01", "saddle 2": "Si9 0.66 7.68 14.88; Si10 3.03 7.68 15.00; Si11 8.36 7.71 14.86; Si15 8.29 11.42 15.24; Si16 10.51 11.55 14.54; Si22 3.77 5.79 13.78; Si26 3.74 9.57 13.77; Si27 7.80 9.67 13.69; Si31 7.78 13.34 13.86; Si146 7.86 8.47 16.99; Cl147 5.87 9.00 17.19; H148 8.20 7.67 18.19; H149 3.53 7.66 16.40", "the path's end": "Si9 0.67 7.68 14.88; Si10 3.05 7.69 15.00; Si11 8.39 7.86 14.85; Si15 8.45 11.27 14.99; Si16 10.83 11.46 14.92; Si22 3.77 5.80 13.78; Si26 3.75 9.57 13.76; Si27 7.84 9.62 13.43; Si31 7.75 13.34 13.92; Si146 7.81 9.52 16.54; Cl147 5.76 9.63 16.82; H148 8.39 9.44 17.91; H149 3.57 7.67 16.39"}, "notes_on_the_results": {"doubts": ["In at least one state a bare dimer is flat, with opposed spins, where the clean face's are buckled. ", "The program warned of the electronic state or energy of the lowest product (unconfirmed state).", "The program warned of the lowest product in HSE06-D3(BJ) (dispersion reference change, gap may close).", "The total spin changes between saddle 2 and the path's end. The crossing between the spin states wasn't calculated, and may lie higher or slow the step.", "The program warned of the electronic state or energy of saddle 1 (changed order).", "The program warned of the electronic state or energy of saddle 2 (changed order).", "The program warned of the electronic state or energy of the path's end (changed order)."]}, "run_times": ["relaxations with the learned potential PET-MAD and D3(BJ) (149 atoms): 107 s on 8 vCPUs (AMD EPYC).", "r²SCAN+rVV10 relaxation in our DFT code, with the learned potential PET-MAD choosing the steps, 20 runs (149 to 151 atoms): 245 to 2,186 s each on 16 vCPUs (AMD EPYC, Intel Xeon).", "r²SCAN+rVV10 single point in our DFT code, with a search for lower electronic states, 26 runs (149 atoms): 116 to 2,029 s each on 16 vCPUs (AMD EPYC, Intel Xeon).", "search for the step's paths with the learned potential PET-MAD and D3(BJ) (149 atoms): 6,531 s on 16 vCPUs (AMD EPYC).", "r²SCAN+rVV10 search for saddles and their ends in our DFT code, with the learned potential PET-MAD choosing the steps (149 atoms): 21,569 s on 16 vCPUs (AMD EPYC).", "rev-vdW-DF2 single point in our DFT code, with a search for lower electronic states, 2 runs (149 atoms): 251 to 283 s each on 16 vCPUs (AMD EPYC, Intel Xeon).", "RPBE single point in our DFT code, with a search for lower electronic states, 2 runs (149 atoms): 154 to 264 s each on 16 vCPUs (AMD EPYC, Intel Xeon).", "HSE06-D3(BJ) single point in our DFT code, with a search for lower electronic states (149 atoms): 22 s on one H100.", "rev-vdW-DF2 single points on 3 structures in our DFT code, with a search for lower electronic states (149 atoms): 651 s on 16 vCPUs (AMD EPYC).", "RPBE single points on 3 structures in our DFT code, with a search for lower electronic states (149 atoms): 567 s on 16 vCPUs (AMD EPYC).", "HSE06-D3(BJ) single points on 3 structures in our DFT code, with a search for lower electronic states (149 atoms): 95 s on one H200.", "r²SCAN+rVV10 force constants by finite differences in our DFT code, 4 runs (149 atoms): 1,690 to 2,884 s each on 16 vCPUs (AMD EPYC, Intel Xeon).", "search for the lowest product with the learned potential PET-MAD and D3(BJ) (149 atoms): 521 s on 16 vCPUs (AMD EPYC).", "HSE06-D3(BJ) single point in our DFT code, with a search for lower electronic states (149 atoms): 936 s on 16 vCPUs (Intel Xeon)."]}